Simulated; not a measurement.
{"formula": "Pd2TiSn", "space_group": "Fm-3m", "property": "the formation energy and the cohesive energy", "method": {"name": "the RPA on formation and cohesion, starting from the crystal as relaxed in r²SCAN", "program": "VASP 6.6.1", "as_run": ["VASP calculated the energy by the RPA, with exact exchange, on r²SCAN's orbitals, for the structure that r²SCAN relaxed, and moved no atom."], "by_quantity": ["formation energy: RPA; from hcp Ti and white Sn", "cohesive energy: RPA"], "in_general": "Exact exchange plus correlation in the random-phase approximation (RPA), on r²SCAN's orbitals, for the relaxed crystal, its elements and most free atoms, without vibrations. It takes metals and magnets. In our tests it missed 41 measured formation enthalpies by 0.05 eV per atom on average, and r²SCAN by 0.07. Twelve light insulators' cohesive energies were 0.1 to 0.4 eV per atom below the measurements in Goldzak et al. (2022). VASP gives the exchange and correlation energies. In a second check, our DFT code repeats them for the crystal and most elements, but no free atom. Our own scripts combine and extrapolate runs with several cutoffs, k-meshes, boxes and frozen cores.", "caveats": ["The error is judged from the changes with the k-mesh and from tests against a second program. The cohesive energy's error also has an allowance for the free atoms, which is largest, and partly a guess, for an open d shell. Both errors leave out the RPA's own error.", "The RPA's orbitals, r²SCAN's and not PBEsol's, were chosen here partly because they matched measured energies and volumes slightly better, in tests that may have included this crystal."]}, "notes": ["VASP calculated the energy by the RPA, with exact exchange, on r²SCAN's orbitals, for the structure that r²SCAN relaxed, and moved no atom.", "The exact exchange has a correction for the frozen outer core of Sn, from separate runs with and without those shells in the valence.", "The error is judged from the changes with the k-mesh and from tests against a second program. The cohesive energy's error also has an allowance for the free atoms, which is largest, and partly a guess, for an open d shell. Both errors leave out the RPA's own error. Between two forms of one formula the elements cancel, which usually leaves an error of 0.01 to 0.025 eV per atom. The calculations went as far as 125 k-points for Pd₂TiSn, with reduced cutoffs on the finest mesh."], "values": {"formation_energy_by_the_RPA_in_eV_per_atom": "-0.7 (from hcp Ti and white Sn)", "cohesive_energy_by_the_RPA_in_eV_per_atom": 4.45}, "structure": {"cell": {"a": 6.418}, "sites": [["Pd", "8c", 0.25, 0.25, 0.25], ["Ti", "4a", 0, 0, 0], ["Sn", "4b", 0.5, 0.5, 0.5]], "relaxed_in": "r²SCAN", "starting_structure": "a calculated one from the Materials Cloud three-dimensional crystals database, as copied in the data set Massive Atomic Diversity"}, "notes_on_the_results": {"notes": ["Formation energy by the RPA: −0.70 ± 0.03 eV per atom, from fcc Pd (space group Fm-3m), hcp Ti (space group P6_3/mmc) and white Sn (space group I4_1/amd), whose energies were found beforehand. Solid Pd, Ti and Sn are as r²SCAN+rVV10 relaxed them.", "r²SCAN itself gives a formation energy of −0.607 eV per atom, from ω-Ti (space group P6/mmm, lower in r²SCAN than its usual form) and grey Sn (space group Fd-3m). From the RPA's forms of the elements, without the false moments that it gives metallic Pd, it would give about −0.65.", "Cohesive energy by the RPA: 4.45 ± 0.17 eV per atom, from free atoms, without zero-point motion. For comparison, it gives 3.57 for fcc Pd, 4.6 ± 0.6 for hcp Ti and 3.28 for white Sn, in eV per atom.", "r²SCAN itself gives a cohesive energy of 4.64 eV per atom. On the same structure as the RPA, exact exchange alone gives 0.3 eV per atom. All of these leave out spin–orbit coupling, which lowers a free atom of Sn, whose shell is open. That alone would make a measured cohesive energy lower, by up to about 0.09 eV per atom."], "on_the_method": {"uncertainty_of_the_calculation": {"formation energy": "0.03 eV per atom", "cohesive energy": "0.17 eV per atom"}}}, "run_times": {"this_calculation": ["Choice of k-meshes: 1 s on 4 vCPUs (Intel Xeon).", "VASP, r²SCAN ground state (4 atoms, 18×18×18 k-mesh): 2.6 min on 16 vCPUs (AMD EPYC).", "VASP, RPA@r²SCAN total energy with its ground state (4 atoms, 3×3×3 k-mesh, 460 eV cutoff, all bands, 307 eV response cutoff): 6.6 min on 32 vCPUs (Intel Xeon).", "VASP, EXX@r²SCAN energy with its ground state, 2 runs (4 atoms, 3×3×3 k-mesh): 26 to 35 s each on 16 vCPUs (AMD EPYC).", "VASP, RPA@r²SCAN total energy at reduced cutoffs with its ground state, 2 runs (4 atoms, 380 eV cutoff, bands to 215 eV, 147 eV response cutoff): 1.9 min (3×3×3 k-mesh) and 4.2 min (4×4×4 k-mesh) on 16 vCPUs (AMD EPYC).", "VASP, RPA@r²SCAN total energy at reduced cutoffs with its ground state (4 atoms, 5×5×5 k-mesh, 380 eV cutoff, bands to 215 eV, 147 eV response cutoff): 6.7 min on 32 vCPUs (Intel Xeon).", "Together these used 9.7 vCPU-hours."]}}